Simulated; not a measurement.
{"formula": "Ba3LuB9O18", "space_group": "P6_3/m", "property": "spin–orbit splittings at the band edges", "method": {"name": "r²SCAN with spin–orbit coupling", "program": "dft", "known_error": "In our tests on 11 semiconductors with no atom heavier than tellurium, r²SCAN's split-off energies were typically 5% under the measured ones (in Carrier and Wei, arXiv:cond-mat/0403409), while its gaps are usually too narrow, and its spin splittings have had only one test against measurement (Sakano et al., arXiv:1205.3005)."}, "notes": ["The bands, and so the gap, were made self-consistent with spin–orbit coupling, with no atom moved.", "The crystal has an inversion, which with time reversal keeps every level twofold, so no band's spins are split.", "r²SCAN puts lutetium's filled 4f level too high, so it may form the valence top here or mix into it, where a real crystal's doesn't.", "The remaining notes are on the crystal's structure and ground state.", "The gap in r²SCAN is typically 20 to 30% too narrow, by our tests."], "structure": {"cell": {"a": 7.202, "c": 16.701}, "sites": [["Ba", "2a", 0, 0, 0.25], ["Ba", "4f", "1/3", "2/3", 0.1291], ["Lu", "2b", 0, 0, 0], ["B", "6h", 0.495, 0.1161, 0.25], ["B", "12i", 0.1661, 0.4481, 0.5812], ["O", "6h", 0.0823, 0.415, 0.25], ["O", "6h", 0.4576, 0.2901, 0.25], ["O", "12i", 0.0066, 0.2471, 0.5813], ["O", "12i", 0.1223, 0.6174, 0.5805]], "relaxed_in": "r²SCAN", "starting_structure": "a calculated one from the Materials Project"}, "values": {"r²SCAN_gap_without_the_coupling_eV": 6.02, "r²SCAN_gap_with_the_coupling_eV": 5.86, "valence_top_at": "M", "conduction_bottom_at": "Γ", "valence_spin_splitting_meV": 0, "valence_spin_splitting_coefficient_α_eV_Å": 0, "conduction_spin_splitting_meV": 0, "conduction_spin_splitting_coefficient_α_eV_Å": 0}, "ground_state": {"method": "r²SCAN", "program": "dft", "energy_above_hull_meV_per_atom": 3, "magnetic_order": "none"}, "notes_on_the_results": {"notes": ["Without the coupling, neither edge is a threefold level that lies clear of the other bands, so no split-off energy is given."]}, "run_times": {"this_property": ["r²SCAN+SOC single point with band energies (62 atoms, 32 k-points, with a search for the band edges over many further k-points): 52 s on 16 vCPUs (AMD EPYC)."]}}